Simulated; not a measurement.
{"formula": "CsMo2O3(PO4)2", "space_group": "P2_1/c", "property": "band gap", "method": {"name": "HSE06, without phonons or spin–orbit coupling", "program": "dft", "known_error": "In our one test on a magnet of a 4d or 5d metal HSE06's gap was about 2 eV wider than the measured one, and in 44 magnetic insulators of 3d metals it missed by 0.7 eV on average."}, "notes": ["Those differ slightly, which adds to the error of any difference between the runs, and can by itself fail a check.", "An atomic sphere holds only a third to three quarters of a 4d or 5d ion's spin.", "Coordinates of k are in the reciprocal axes of the conventional cell.", "The remaining notes are on the crystal's structure and ground state.", "The gap in r²SCAN+U may be too narrow, but a U on Mo or W can also open a gap in a crystal that is really a metal.", "r²SCAN+U can choose the wrong magnetic order, or give one to a crystal that really has none.", "A U can give moments to a compound with one d electron that really has none, as it does the metal SrVO₃, and VO₂, whose ions really pair."], "caution": "Some of these results are doubtful; see the notes after them.", "values": {"band_gap_eV": 2.49, "gap_type": "direct", "valence_top_at": "zone-boundary point k = (0.5, 0, 0)", "conduction_bottom_at": "zone-boundary point k = (0.5, 0, 0)", "least_direct_gap_eV": 2.49, "sizes_of_the_largest_moments_within_atomic_spheres_μB": {"Mo": 0.42}}, "structure": {"cell": {"a": 10.187, "b": 8.762, "c": 11.586, "beta": 104.15}, "sites": [["Cs", "4e", 0.0933, 0.232, 0.0726], ["Mo", "4e", 0.1977, 0.728, 0.2249], ["Mo", "4e", 0.382, 0.2424, 0.8867], ["P", "4e", 0.2954, 0.5844, 0.9888], ["P", "4e", 0.4781, 0.0788, 0.1655], ["O", "4e", 0.0504, 0.6381, 0.2258], ["O", "4e", 0.1594, 0.6138, 0.6381], ["O", "4e", 0.2086, 0.6718, 0.8797], ["O", "4e", 0.2174, 0.5972, 0.0874], ["O", "4e", 0.2346, 0.1566, 0.8214], ["O", "4e", 0.2948, 0.0855, 0.4602], ["O", "4e", 0.384, 0.6606, 0.2991], ["O", "4e", 0.3891, 0.1199, 0.25], ["O", "4e", 0.403, 0.124, 0.0401], ["O", "4e", 0.4347, 0.6525, 0.026], ["O", "4e", 0.4997, 0.5941, 0.6745]], "relaxed_in": "r²SCAN+U (U = 2.7 eV on Mo)", "starting_structure": "a measured one from the Crystallography Open Database"}, "ground_state": {"method": "r²SCAN+U", "program": "dft", "energy_above_hull_meV_per_atom": 0, "band_gap_eV": 2.12, "magnetic_order": "antiferromagnetic"}, "notes_on_the_results": {"notes": ["The valence bands are as high at the zone-boundary point k = (0.5, 0, −0.5), to within 0.01 eV.", "HSE06 can hold up moments and open a false gap in a compound of a 4d or 5d metal that is really a metal, as many ruthenates and molybdates are."]}, "run_times": {"this_property": ["HSE06 single point with band energies (64 atoms, 6 k-points, bands at 7 k-points, spin-polarised): 4.6 min on 32 vCPUs (AMD EPYC).", "PBEsol+U single point (64 atoms, 4 k-points, spin-polarised): 31 s on 16 vCPUs (Intel Xeon).", "PBEsol+U single point (64 atoms, 4 k-points, spin-polarised): 30 s on 4 vCPUs (Intel Xeon 6975P-C).", "PBEsol+U search for the lowest filling of the orbitals (64 atoms, 4 k-points, spin-polarised, light settings): 7 s on one H100 GPU.", "HSE06 single point with band energies (64 atoms, 6 k-points, bands at 7 k-points, spin-polarised): 21 min on 32 vCPUs (AMD EPYC).", "Together these used 14 vCPU-hours and 7 s of an H100."]}}